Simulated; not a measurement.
{"series": "Hf adatoms at steps of Re", "what_changes": "the step", "about": "These values are gathered from the members' own records, and the series may have further members that aren't given here. A pair of members is compared in the methods that have both. The methods disagree on it if two put it in opposite orders, each by more than any stated margin, and it's otherwise too close to tell if one is within that margin. Signs are counted likewise. A percentage is null where the mean size is within the margin. Agreement between methods doesn't show that they're right.", "quantities": [{"quantity": "barrier for hopping along the step's foot, in eV", "methods_and_checks": ["Plane-wave PAW in the DFT code. Sites and paths were searched on a learned potential that was corrected to each member's first method, and were converged in every semilocal one, while any hybrid's values are single points. The steps lie only four to six rows apart, and wider terraces weren't tried. That, the slab's thinness and its k-mesh can each move a small value by a large part of itself. A barrier for hopping is the highest saddle on the lowest route that was found from the adatom's lowest site to a copy of it, less that site's energy. Against 5 measured barriers along steps, r²SCAN+rVV10's median error is 35% (0.27 eV), and against 10 measured Ehrlich–Schwoebel barriers it is 0.15 eV (120% of their mean size), with 0.68 eV the worst. PBEsol's are 39% and 136%, and RPBE's 30% and 98%. Always guessing the median measured value would err by 18% and 0.05 eV (44%), so both miss our marks. It was noticed afterwards that one measured descent probably counts from a trap at the step's brink. Counted so, r²SCAN+rVV10's median error falls to 0.10 eV (85%), which still misses. Real steps have kinks, at which descent can be easier."], "members": [{"member": "a B step (with a triangular microfacet) of Re(0001)", "r²SCAN+rVV10": 0.195, "PBEsol": 0.184, "RPBE": 0.198}, {"member": "an A step (with a square microfacet) of Re(0001)", "r²SCAN+rVV10": 0.203, "PBEsol": 0.24, "RPBE": 0.227}], "agreement": {"margin": 0.02, "all methods": {"on_each_member's_sign": {"agree": 2, "disagree": 0}, "on_each_pair's_order": {"agree": 0, "disagree": 0, "too_close_to_tell": 1}}, "PBEsol against r²SCAN+rVV10": {"on_each_member's_sign": {"agree": 2, "disagree": 0}, "on_each_pair's_order": {"agree": 0, "disagree": 0, "too_close_to_tell": 1}, "mean_difference": 0.013, "mean_absolute_difference_as_percent_of_the_mean_size": 12.1, "mean_absolute_difference_in_changes_between_members_as_percent_of_their_mean_size": null}, "RPBE against r²SCAN+rVV10": {"on_each_member's_sign": {"agree": 2, "disagree": 0}, "on_each_pair's_order": {"agree": 0, "disagree": 0, "too_close_to_tell": 1}, "mean_difference": 0.0135, "mean_absolute_difference_as_percent_of_the_mean_size": 6.8, "mean_absolute_difference_in_changes_between_members_as_percent_of_their_mean_size": null}}}, {"quantity": "Ehrlich–Schwoebel barrier, by a hop, in eV", "methods_and_checks": ["Plane-wave PAW in the DFT code. Sites and paths were searched on a learned potential that was corrected to each member's first method, and were converged in every semilocal one, while any hybrid's values are single points. The steps lie only four to six rows apart, and wider terraces weren't tried. That, the slab's thinness and its k-mesh can each move a small value by a large part of itself. An Ehrlich–Schwoebel barrier is the descent's saddle less that of the terrace's hop. Against 5 measured barriers along steps, r²SCAN+rVV10's median error is 35% (0.27 eV), and against 10 measured Ehrlich–Schwoebel barriers it is 0.15 eV (120% of their mean size), with 0.68 eV the worst. PBEsol's are 39% and 136%, and RPBE's 30% and 98%. Always guessing the median measured value would err by 18% and 0.05 eV (44%), so both miss our marks. It was noticed afterwards that one measured descent probably counts from a trap at the step's brink. Counted so, r²SCAN+rVV10's median error falls to 0.10 eV (85%), which still misses. Real steps have kinks, at which descent can be easier."], "members": [{"member": "a B step (with a triangular microfacet) of Re(0001)", "PBEsol": 1.299, "RPBE": 1.156}, {"member": "an A step (with a square microfacet) of Re(0001)", "r²SCAN+rVV10": 0.915, "PBEsol": 0.884, "RPBE": 0.795}]}, {"quantity": "Ehrlich–Schwoebel barrier, by exchange, in eV", "methods_and_checks": ["Plane-wave PAW in the DFT code. Sites and paths were searched on a learned potential that was corrected to each member's first method, and were converged in every semilocal one, while any hybrid's values are single points. The steps lie only four to six rows apart, and wider terraces weren't tried. That, the slab's thinness and its k-mesh can each move a small value by a large part of itself. An Ehrlich–Schwoebel barrier is the descent's saddle less that of the terrace's hop. Against 5 measured barriers along steps, r²SCAN+rVV10's median error is 35% (0.27 eV), and against 10 measured Ehrlich–Schwoebel barriers it is 0.15 eV (120% of their mean size), with 0.68 eV the worst. PBEsol's are 39% and 136%, and RPBE's 30% and 98%. Always guessing the median measured value would err by 18% and 0.05 eV (44%), so both miss our marks. It was noticed afterwards that one measured descent probably counts from a trap at the step's brink. Counted so, r²SCAN+rVV10's median error falls to 0.10 eV (85%), which still misses. Real steps have kinks, at which descent can be easier."], "members": [{"member": "a B step (with a triangular microfacet) of Re(0001)", "PBEsol": 1.076, "RPBE": 1.008}, {"member": "an A step (with a square microfacet) of Re(0001)", "r²SCAN+rVV10": 0.81, "PBEsol": 0.834, "RPBE": 0.778}]}, {"quantity": "energy at the step's foot, from the terrace, in eV", "methods_and_checks": ["Plane-wave PAW in the DFT code. Sites and paths were searched on a learned potential that was corrected to each member's first method, and were converged in every semilocal one, while any hybrid's values are single points. The steps lie only four to six rows apart, and wider terraces weren't tried. That, the slab's thinness and its k-mesh can each move a small value by a large part of itself. It is negative where the step's foot binds the adatom more strongly than the terrace does. It wasn't checked against measurements."], "members": [{"member": "a B step (with a triangular microfacet) of Re(0001)"}, {"member": "an A step (with a square microfacet) of Re(0001)"}]}, {"quantity": "adsorption energy at the step's foot, in eV", "methods_and_checks": ["Plane-wave PAW in the DFT code. Sites and paths were searched on a learned potential that was corrected to each member's first method, and were converged in every semilocal one, while any hybrid's values are single points. The steps lie only four to six rows apart, and wider terraces weren't tried. That, the slab's thinness and its k-mesh can each move a small value by a large part of itself. An adsorption energy is from the clean slab and the free atom, and is negative where the atom binds. Against 26 measured adsorption energies of metal atoms, nearly all on metals, r²SCAN+rVV10's median error is 26% (0.53 eV; always guessing the measured median gives 15%), and it binds too strongly in 21. That misses our mark of 10%."], "members": [{"member": "a B step (with a triangular microfacet) of Re(0001)", "r²SCAN+rVV10": -7.487, "PBEsol": -7.867, "RPBE": -6.518}, {"member": "an A step (with a square microfacet) of Re(0001)", "r²SCAN+rVV10": -7.836, "PBEsol": -8.191, "RPBE": -6.861}], "agreement": {"margin": 0.02, "all methods": {"on_each_member's_sign": {"agree": 2, "disagree": 0}, "on_each_pair's_order": {"agree": 1, "disagree": 0}}, "PBEsol against r²SCAN+rVV10": {"on_each_member's_sign": {"agree": 2, "disagree": 0}, "on_each_pair's_order": {"agree": 1, "disagree": 0}, "mean_difference": -0.368, "mean_absolute_difference_as_percent_of_the_mean_size": 4.8, "mean_absolute_difference_in_changes_between_members_as_percent_of_their_mean_size": 7.2}, "RPBE against r²SCAN+rVV10": {"on_each_member's_sign": {"agree": 2, "disagree": 0}, "on_each_pair's_order": {"agree": 1, "disagree": 0}, "mean_difference": 0.972, "mean_absolute_difference_as_percent_of_the_mean_size": 12.7, "mean_absolute_difference_in_changes_between_members_as_percent_of_their_mean_size": 1.7}}}]}